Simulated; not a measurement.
{"formula": "La4Mo2O11", "space_group": "P4_2/n", "property": "magnetic ground state among collinear orders", "method": {"name": "r²SCAN+U (U = 2.7 eV on Mo)", "program": "dft", "known_error": "On oxides and halides with a U in our tests, it told rightly whether a magnet has a net moment or is an antiferromagnet in 158 of 184, missed measured ordered moments by 0.3 μB on average, and gave an order to 10 of 11 that really have none. Its competing phases and elements may have used one too. Put on one zero, their energies agreed within 0.13 meV per atom in nine of ten, but about one magnetic run in fifty ended in another state."}, "notes": ["In our tests on oxides, the gap in r²SCAN with a U missed measured ones by 0.5 eV on average, and was about as often too wide as too narrow.", "A U works against bonds between atoms of Mo or W, and favours moments in their place: in our tests with r²SCAN, it removed the pairs of MoO₂'s measured structure, and took the real La₂Mo₂O₇ from 9 to 67 meV per atom above the hull. This crystal has such bonds, so its energy above the hull is probably too high."], "values": {"magnetic_order": "none", "kind_of_order_is_decided_in_this_method": true, "net_moment_μB_per_formula_unit": 0.0}, "structure": {"origin_choice": 2, "cell": {"a": 13.015, "c": 5.669}, "sites": [["La", "8g", 0.1124, 0.6979, 0.0777], ["La", "8g", 0.1175, 0.1817, 0.4968], ["Mo", "8g", 0.0239, 0.5901, 0.5767], ["O", "2a", 0.25, 0.25, 0.25], ["O", "2b", 0.25, 0.25, 0.75], ["O", "8g", 0.0006, 0.9146, 0.8113], ["O", "8g", 0.0299, 0.3073, 0.2039], ["O", "8g", 0.0433, 0.3397, 0.6768], ["O", "8g", 0.0474, 0.8748, 0.2829], ["O", "8g", 0.1481, 0.7018, 0.4988]], "relaxed_in": "r²SCAN+U (U = 2.7 eV on Mo)", "starting_structure": "a calculated one from the Open Quantum Materials Database"}, "ground_state": {"method": "r²SCAN+U", "program": "dft", "energy_above_hull_meV_per_atom": 10}, "notes_on_the_results": {"notes": ["No moments survive from a start with parallel spins."]}}